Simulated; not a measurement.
{"formula": "CsKCuSb", "space_group": "Cmcm", "property": "electric field gradients and quadrupole couplings", "method": {"name": "r²SCAN+rVV10", "program": "dft", "known_error": "In our tests on 74 crystals, 83 quadrupole couplings of various elements lay typically 10% from the measured ones, and within 25% four times in five, though small ones can be far off."}, "notes": ["The gradients are for atoms at rest. Vzz is the tensor's principal value of largest size. A coupling is the size of eQVzz/h, for the isotope's tabulated quadrupole moment Q (Stone, IAEA, INDC(NDS)-0833, 2021).", "Spin–orbit coupling is left out, which can move the gradients at and beside Sb. In our tests it moved some heavy elements' by next to nothing, and Bi's in Bi₂Se₃ by over half.", "The remaining notes are on the crystal's structure and ground state.", "Without spin–orbit coupling, a narrow gap in r²SCAN+rVV10 of a compound of Sb, Te, Hg or Tl can be too wide as well as too narrow."], "structure": {"cell": {"a": 6.087, "b": 14.523, "c": 6.273}, "sites": [["Cs", "4c", 0, 0.4191, 0.25], ["K", "4c", 0, 0.7624, 0.25], ["Cu", "4a", 0, 0, 0], ["Sb", "4c", 0, 0.1325, 0.25]], "relaxed_in": "r²SCAN+rVV10", "starting_structure": "a guess, made by putting other elements into a known structure and scaling its cell"}, "values": {"sites": {"Cs": {"Vzz_1e21_V_per_m2": -6.21, "asymmetry": 0.28, "isotope": "133Cs", "quadrupole_coupling_size_MHz": 0.515, "highest_NQR_line_MHz": 0.109}, "K": {"Vzz_1e21_V_per_m2": -0.51, "asymmetry": 0.7, "isotope": "39K", "quadrupole_coupling_size_MHz": 0.749, "highest_NQR_line_MHz": 0.403}, "Cu": {"Vzz_1e21_V_per_m2": -9.01, "asymmetry": 0.08, "Vzz_axis": "towards a neighbouring Sb", "isotope": "63Cu", "quadrupole_coupling_size_MHz": 47.9, "highest_NQR_line_MHz": 24.0}, "Sb": {"Vzz_1e21_V_per_m2": 1.2, "asymmetry": 0.38, "isotope": "121Sb", "quadrupole_coupling_size_MHz": 15.7, "highest_NQR_line_MHz": 4.59}}}, "ground_state": {"method": "r²SCAN+rVV10", "program": "dft", "energy_above_hull_meV_per_atom": 34, "magnetic_order": "none"}, "notes_on_the_results": {"notes": ["Among the atoms of Cu, Vzz lies along 2 different directions.", "By Löwdin's projections, Cu's d orbitals hold 9.82 electrons, and dxy + dx²−y² − (dxz + dyz)/2 − dz² is +0.08, with z along the axis of Vzz. These counts move charge from anions to cations, so they compare only between sites with like neighbours, and to about 0.03 electron. A positive imbalance makes Vzz more positive, but uneven p orbitals, which aren't counted, often outweigh it.", "The remaining notes are on the crystal's structure and ground state.", "The crystal's relaxation began in space group P2_1/m with 8 atoms in the primitive cell, and ended within 0.03 Å of the higher symmetry of space group Cmcm."]}, "run_times": {"this_property": ["r²SCAN+rVV10 single point with electric field gradients (8 atoms, 150 k-points): 27 s on 4 vCPUs (Intel Xeon).", "r²SCAN+rVV10 single point (8 atoms, 150 k-points): 47 s on 4 vCPUs (Intel Xeon).", "Together these used 4.9 vCPU-minutes."]}}